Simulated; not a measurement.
{"series": "Reduction of M(VI) with 5 × fluoride, at a net charge of 0, to M(V), with a proton for each electron", "what_changes": "the element M", "about": "These values are gathered from the members' own records, and the series may have further members that aren't given here. A pair of members is compared in the methods that have both. The methods disagree on it if two put it in opposite orders, each by more than any stated margin, and it's otherwise too close to tell if one is within that margin. Signs are counted likewise. A percentage is null where the mean size is within the margin. Agreement between methods doesn't show that they're right.", "quantities": [{"quantity": "standard potential against the hydrogen electrode, in V, with no outer waters", "methods_and_checks": ["Single points in def2-TZVPD and SMD water, with any CCSD(T) in a local approximation (DLPNO) and near its basis limit, on B3LYP-D4's structures and vibrations of the lowest forms that a learned potential proposed, at 25 °C. Each species' form was chosen by ωB97M-V, allowing for outer waters, and so needn't be its lowest without them, or in another method. Against 76 potentials that were measured, or follow from measured constants, ωB97M-V's values with no outer waters were 0.47 V off on average (83% of their mean size), with a mean error of +0.43. The other methods' average misses were: PBE0-D3(BJ) 0.36, r²SCAN-D4 0.27, LC-ωPBE-D3(BJ) 0.44, CCSD(T) 0.29 (on 12). Between like-charged cases that differ only in the ion or the ligand, the 104 changes were off by 29% of their measured mean size, and 99% of the 83 of 0.2 V or more had the right sign. Within one oxidation state, the 46 changes were off by 18% of their measured mean size, and 100% of the 35 of 0.2 V or more had the right sign. The check of ωB97M-V, whose marks were 0.3 V, 50% and 85%, was missed."], "members": [{"member": "Mo", "note": "[MoOF₄(HF)] + H⁺ + e⁻ ⇌ [MoF₅(H₂O)].", "ωB97M-V": 0.48, "PBE0-D3(BJ)": 0.38, "r²SCAN-D4": 0.07, "LC-ωPBE-D3(BJ)": 0.61}, {"member": "W", "note": "[WF₅(OH)] + H⁺ + e⁻ ⇌ [WF₅(H₂O)]. Its record lists a doubt.", "ωB97M-V": 0.17, "PBE0-D3(BJ)": 0.02, "r²SCAN-D4": -0.35, "LC-ωPBE-D3(BJ)": 0.23}], "agreement": {"margin": 0.05, "all methods": {"on_each_member's_sign": {"agree": 1, "disagree": 1}, "on_each_pair's_order": {"agree": 1, "disagree": 0}}, "PBE0-D3(BJ) against ωB97M-V": {"on_each_member's_sign": {"agree": 1, "disagree": 0, "too_close_to_tell": 1}, "on_each_pair's_order": {"agree": 1, "disagree": 0}, "mean_difference": -0.125, "mean_absolute_difference_as_percent_of_the_mean_size": 38.5, "mean_absolute_difference_in_changes_between_members_as_percent_of_their_mean_size": 16.1}, "r²SCAN-D4 against ωB97M-V": {"on_each_member's_sign": {"agree": 1, "disagree": 1}, "on_each_pair's_order": {"agree": 1, "disagree": 0}, "mean_difference": -0.465, "mean_absolute_difference_as_percent_of_the_mean_size": 143.1, "mean_absolute_difference_in_changes_between_members_as_percent_of_their_mean_size": 35.5}, "LC-ωPBE-D3(BJ) against ωB97M-V": {"on_each_member's_sign": {"agree": 2, "disagree": 0}, "on_each_pair's_order": {"agree": 1, "disagree": 0}, "mean_difference": 0.095, "mean_absolute_difference_as_percent_of_the_mean_size": 29.2, "mean_absolute_difference_in_changes_between_members_as_percent_of_their_mean_size": 22.6}}}]}